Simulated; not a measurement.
{"formula": "MgZnAl2", "space_group": "I-4m2", "property": "plasma frequency and Fermi velocity", "method": {"name": "r²SCAN", "program": "The DFT code and BoltzTraP2 26.3.1", "known_error": "In our tests on 28 metals, its plasma frequencies missed the measured ones by 13% in the median and were mostly too high, most of all in the magnets Fe and FeSn, at 1.7 and 2.6 times the measured."}, "notes": ["BoltzTraP2 interpolated the bands from 657 irreducible k-points. The sums over the Fermi surface are at 300 K, without spin–orbit coupling. The plasma frequency is Drude's, unscreened. All electrons are taken to have one mean free path λ, which isn't calculated. Correlations that make electrons heavier are left out."], "structure": {"cell": {"a": 4.097, "c": 8.063}, "sites": [["Mg", "2a", 0, 0, 0], ["Zn", "2c", 0, 0.5, 0.25], ["Al", "2b", 0, 0, 0.5], ["Al", "2d", 0, 0.5, 0.75]], "relaxed_in": "r²SCAN", "starting_structure": "a calculated one from the Alexandria database"}, "values": {"plasma_frequency_eV": 9.65, "rms_fermi_velocity_1e5_m_per_s": 13.3, "resistivity_times_mean_free_path_1e-16_ohm_m2": 7.25, "lowest_plasma_frequency_eV": 9.61, "highest_plasma_frequency_eV": 9.71, "resistivity_times_mean_free_path_along_best_axis_1e-16_ohm_m2": 7.17, "resistivity_times_mean_free_path_along_worst_axis_1e-16_ohm_m2": 7.42}, "ground_state": {"method": "r²SCAN", "program": "dft", "energy_above_hull_meV_per_atom": 90, "magnetic_order": "none"}, "notes_on_the_results": {"notes": ["The plasma frequency is 9.61 eV in the ab plane and 9.71 along c, with a root mean square of 9.65. On their own k-mesh, these sums have 0.34 states per eV and atom at the Fermi level.", "The resistivity times λ is 7.17 × 10⁻¹⁶ Ω m² in the ab plane and 7.42 along c, with a harmonic mean of 7.25."]}, "run_times": {"this_property": ["r²SCAN single point with band energies, 5 runs (4 atoms, 800 k-points): from 11 s (bands at 657 k-points) to 31 s (bands at 320 k-points) on 4 vCPUs (Intel Xeon), summing to 97 s.", "BoltzTraP2, band interpolation and Boltzmann transport, 3 runs (4 atoms, 5 bands): from 8 s (105 irreducible k-points) to 14 s (657 irreducible k-points) on 4 vCPUs (Intel Xeon), summing to 33 s.", "Together these used 8.7 vCPU-minutes."]}}